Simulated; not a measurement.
{"formula": "BaV8O21", "space_group": "P-1", "property": "point defect", "of": {"defect": "Mo on V's site", "site": ["V", "2i", 0.4553, 0.1803, 0.0753]}, "method": {"name": "r²SCAN supercell at one k-point, searched from several starting structures in PBEsol, relaxed in VASP, given its energies by single points in our DFT code, corrected for its size, and set against HSE06's band edges", "program": "VASP 6.6.1 for the supercells' structures, with our DFT code for their energies, our DFT code for the band edges and the permittivity, and pydefect 0.10.1 for the correction", "known_error": "Twenty donors' levels were 0.15 eV from measured ones on average, but the seven deeper than 0.1 eV were 0.4 off and the worst 1.4; formation energies were 0.5 eV off for Schottky and Frenkel pairs, nearly all in halides, and a like calculation of neutral oxygen vacancies was 0.8 eV off. All those tests but the oxygen vacancies' had VASP's energies for the supercells, and not our DFT code's. The cells weren't relaxed again in our DFT code, which would usually change the energies only slightly."}, "notes": ["But for a few atoms, the crystal's cell is nearly 2 copies of a smaller one. The smaller cell's bands and phonon branches are folded into this one's zone, so a gap may be direct, or a state or mode lie at Γ, only by that folding.", "The remaining notes are on the crystal's structure and ground state.", "The gap in r²SCAN is typically 20 to 30% too narrow, by our tests."], "caution": "Some of these results are doubtful; see the notes after them.", "structure": {"cell": {"a": 7.108, "b": 7.745, "c": 14.863, "alpha": 89.04, "beta": 89.86, "gamma": 76.87}, "sites": [["Ba", "2i", 0.2364, 0.053, 0.689], ["V", "2i", 0.0445, 0.8197, 0.9249], ["V", "2i", 0.083, 0.6637, 0.5214], ["V", "2i", 0.0712, 0.6195, 0.7293], ["V", "2i", 0.1568, 0.3772, 0.9275], ["V", "2i", 0.3426, 0.625, 0.0725], ["V", "2i", 0.4306, 0.3813, 0.269], ["V", "2i", 0.4117, 0.3397, 0.4762], ["V", "2i", 0.4553, 0.1803, 0.0753], ["O", "1a", 0, 0, 0], ["O", "1d", 0.5, 0, 0], ["O", "2i", 0.0249, 0.9098, 0.8264], ["O", "2i", 0.0319, 0.8154, 0.4455], ["O", "2i", 0.0639, 0.7698, 0.6242], ["O", "2i", 0.0959, 0.6111, 0.0335], ["O", "2i", 0.1071, 0.5716, 0.8587], ["O", "2i", 0.1423, 0.4236, 0.4667], ["O", "2i", 0.1325, 0.4251, 0.6878], ["O", "2i", 0.1727, 0.3335, 0.2611], ["O", "2i", 0.1913, 0.2344, 0.0492], ["O", "2i", 0.1931, 0.2236, 0.8555], ["O", "2i", 0.303, 0.7777, 0.1427], ["O", "2i", 0.3086, 0.765, 0.9514], ["O", "2i", 0.321, 0.6861, 0.7428], ["O", "2i", 0.3526, 0.5862, 0.523], ["O", "2i", 0.3907, 0.5706, 0.3123], ["O", "2i", 0.3927, 0.4274, 0.1408], ["O", "2i", 0.4026, 0.3872, 0.9652], ["O", "2i", 0.4324, 0.191, 0.5536], ["O", "2i", 0.4489, 0.2289, 0.3752], ["O", "2i", 0.4837, 0.0892, 0.1734]], "relaxed_in": "r²SCAN", "starting_structure": "a calculated one from the Materials Project"}, "values": {"host_band_gap_eV": 2.41, "stable_charges": [1, 0], "further_charges_may_be_stable": true, "transition_levels": [{"charges": "+1/0", "above_valence_band_eV": 2.29, "below_conduction_band_eV": 0.12, "kind": "probably a shallow donor"}], "formation_energy_with_fermi_level_at_valence_band_top_eV": {"+1": -2.13, "0": 0.17}, "formation_energy_with_fermi_level_in_mid_gap_eV": -0.92, "growth_for_these_energies": {"favours_the_defect": "most", "chemical_potentials_from_elements_at_0_K_eV": {"Mo": -4.78, "V": -5.72}, "in_equilibrium_with": ["the phases into which the crystal would decompose, in its place", "solid BaV₂O₆ from the Materials Project", "solid BaMoO₄ from the Materials Project", "solid BaV₃O₈ from the Materials Project"]}, "unpaired_electrons": {"+1": 0, "0": 1}}, "ground_state": {"method": "r²SCAN", "program": "our DFT code", "energy_above_hull_meV_per_atom": 9, "magnetic_order": "none"}, "notes_on_the_results": {"notes": ["Charges from +1 to −1 were calculated, in a supercell of 120 atoms whose images lie 9.2 Å apart. There, at one mean-value k-point, away from Γ, VASP relaxed 13 defect structures with PBEsol, and then, with r²SCAN, the best at each charge that the defect held. A relaxation stops, often at its first step in the second functional, once it is predicted to gain under 4 meV more in the first or 8 meV in the second, and that gain is counted. One that runs out of steps may have up to 50 meV left. The size correction (after Kumagai and Oba) uses a static permittivity of 13 to 31 by axis. Of three sites it is on the one that is lowest at a charge of +1, by 0.10 and 0.18 eV in PBEsol. Its other charges were started only there, and on another site its levels may differ. Of the eight sites that V has, only three were calculated.", "Aligned by the mean electrostatic potential, HSE06's valence-band top lies 0.59 eV below r²SCAN's, and its conduction-band bottom 0.46 eV above r²SCAN's, whose gap is 1.37 eV with the supercell's settings. Unless it is said below, a deep level stays put while those edges move, so its depth changes by that edge's shift.", "The formation energies and levels are from single points in our DFT code with r²SCAN, at the same k-point, on the structures that VASP relaxed: the perfect cell's and the defect's at charges of +1, 0 and −1. The elements' energies are our DFT code's too, as the chemical potentials are. The structures, the spins and the orbitals that decide which states count are VASP's. So are r²SCAN's own gap and band edges above.", "At a charge of 0 the electron has a wide orbital made of the band's own states, so that electron's energy is counted from the conduction-band bottom, and moves with it from r²SCAN to HSE06.", "At a charge of +1, it has 4 O at 1.70 to 1.90 Å, where V had 4 O at 1.60 to 1.87 Å. At a charge of 0, with one unpaired electron and 66% of the atoms' spin on seven V, it has 4 O at 1.70 to 1.90 Å, where V had 4 O at 1.60 to 1.87 Å.", "These energies put the crystal 9 meV per atom above its competing phases of other formulas, which is within the functional's error, so it is taken as level with them, which narrows the chemical potentials' range or fixes them.", "Where Mo has a partly filled d or f shell, its levels are less sure, since r²SCAN misplaces such a shell. At a charge of −1 the extra electrons spread widely from each of the search's usual starting structures that settled in PBEsol, whose conduction band lies too low. So four distorted starting structures were relaxed again at a k-point where that band lies 0.27 eV higher. None gave a settled structure with those electrons localised in the gap. A DX centre isn't ruled out.", "With the Fermi level at the valence-band top, the formation energy is 2.98 eV at a charge of −1. By these runs that charge is never stable, and in a larger cell the defect may not keep it.", "O₂ is taken as no richer than at 1000 K and 1 bar, and all else is at 0 K. With the Fermi level less than 2.13 eV above the valence-band top its energy is below zero, so it would form until it had pushed the Fermi level back.", "The level (+1/0) is probably shallow, since nearly all of its depth is the correction for the cell's size. Only the nearest neighbours are listed, so longer bonds may be left out. In such a compound of V, HSE06's gap may be too wide as well as too narrow, and the levels' depths err with it. The edges' error also passes into the formation energies of charged states, and of those with a shallow or localised carrier."]}, "run_times": {"this_property": ["Our DFT code, r²SCAN single point (60 atoms, 18 k-points): 47 s on 4 vCPUs (Intel Xeon 6975P-C).", "Our DFT code, HSE06 single point (60 atoms, 12 k-points): 5.7 min on 32 vCPUs (Intel Xeon).", "Our DFT code, r²SCAN single point with band energies (60 atoms, 24 k-points, bands at 4 k-points): 18 s on 16 vCPUs (AMD EPYC).", "Our DFT code, r²SCAN DFPT Γ-point phonons, permittivity and Born charges with their ground state (60 atoms, 32 k-points, further k-points of its own for the field's response): 32 min on 16 vCPUs (AMD EPYC).", "pydefect, finite-size charge corrections, 15 runs: 2 to 5 s each on 4 vCPUs, summing to 35 s.", "Our DFT code, r²SCAN single point, 4 runs (120 atoms, 1 k-point): from 53 s to 2.2 min (charged cell) on 4 vCPUs (Intel Xeon), summing to 6.5 min.", "Its runs, timed or not, include those on the perfect crystal, and any on an element, but not those behind its hull of competing phases."]}}